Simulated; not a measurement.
{"formula": "SrBiO2Br", "space_group": "Cmcm", "property": "point defect", "of": {"defect": "O on Br's site"}, "method": {"name": "r²SCAN supercell at one k-point, searched from several starting structures in PBEsol, relaxed in VASP, given its energies by single points in our DFT code, corrected for its size, and set against HSE06's band edges", "program": "VASP 6.6.1 for the supercells' structures, with our DFT code for their energies, our DFT code for the band edges and the permittivity, and pydefect 0.10.1 for the correction", "known_error": "This sort of defect wasn't checked systematically, but donors' levels deeper than 0.1 eV were 0.4 eV from measured ones on average, and anion vacancies' 0.6 eV, and localised holes were up to 0.8 eV too deep; formation energies were 0.5 eV off for Schottky and Frenkel pairs, nearly all in halides, and a like calculation of neutral oxygen vacancies was 0.8 eV off. All those tests but the oxygen vacancies' had VASP's energies for the supercells, and not our DFT code's. The cells weren't relaxed again in our DFT code, which would usually change the energies only slightly. A capture's relaxation and emission peak are more sensitive to that."}, "notes": ["Charges from +1 to −1 were calculated, in a supercell of 60 atoms whose images lie 11.3 Å apart. There, at one mean-value k-point, away from Γ, VASP relaxed eleven defect structures with PBEsol, and then, with r²SCAN, the best at each charge that the defect held. A relaxation stops, often at its first step in the second functional, once it is predicted to gain under 4 meV more in the first or 8 meV in the second, and that gain is counted. One that runs out of steps may have up to 50 meV left. The size correction (after Kumagai and Oba) uses a static permittivity of 9.1 to 16.6 by axis.", "The remaining notes are on the crystal's structure and ground state.", "With spin–orbit coupling a gap in r²SCAN is usually too narrow, so it needn't be nearer the real one than the gap without."], "caution": "Some of these results are doubtful; see the notes after them.", "values": {"host_band_gap_eV": 4.25, "stable_charges": [1, 0, -1], "transition_levels": [{"charges": "+1/0", "above_valence_band_eV": null, "below_conduction_band_eV": null}, {"charges": "0/-1", "above_valence_band_eV": 1.87, "below_conduction_band_eV": 2.38, "kind": "hole localised at the defect"}], "formation_energy_with_fermi_level_at_valence_band_top_eV": {"+1": null, "0": 1.66, "-1": 3.53}, "formation_energy_with_fermi_level_in_mid_gap_eV": 1.4, "growth_for_these_energies": {"favours_the_defect": "most", "chemical_potentials_from_elements_at_0_K_eV": {"O": -1.1, "Br": -1.67}, "in_equilibrium_with": ["O₂ gas at 1000 K and 1 bar", "solid Sr₂Bi₂O₅ from the Materials Project"]}, "opposite_growth": {"chemical_potentials_from_elements_at_0_K_eV": {"O": -2.39, "Br": -1.34}, "in_equilibrium_with": ["elemental Bi", "solid SrBr₂ from the Materials Project", "solid BiOBr from the Materials Project"], "adds_to_formation_energy_eV": 1.62}, "unpaired_electrons": {"+1": null, "0": 1, "-1": 0}, "capture_of_a_carrier": {"charge_before": 0, "captures": "electron", "zero_phonon_line_eV": 2.38, "relaxation_energy_eV": 0.86, "mean_phonon_energy_meV": null, "huang_rhys_factor": null, "classical_barrier_to_nonradiative_capture_eV": null, "emission_peak_if_radiative_eV": 1.52, "emission_width_at_300_K_eV": 0.56}}, "structure": {"cell": {"a": 5.8, "b": 12.925, "c": 5.674}, "sites": [["Sr", "4c", 0, 0.1029, 0.25], ["Bi", "4c", 0, 0.4217, 0.25], ["O", "8e", 0.268, 0, 0], ["Br", "4c", 0, 0.7555, 0.25]], "relaxed_in": "r²SCAN", "starting_structure": "a measured one from the Crystallography Open Database"}, "ground_state": {"method": "r²SCAN", "program": "our DFT code", "energy_above_hull_meV_per_atom": 0, "magnetic_order": "none"}, "notes_on_the_results": {"notes": ["Aligned by the mean electrostatic potential, HSE06's valence-band top lies 0.45 eV below r²SCAN's, and its conduction-band bottom 0.17 eV above r²SCAN's, whose gap is 3.63 eV with the supercell's settings. These values leave out spin–orbit coupling, which narrows the ground state's gap by 0.23 eV. Unless it is said below, a deep level stays put while those edges move, so its depth changes by that edge's shift.", "The formation energies and levels are from single points in our DFT code with r²SCAN, at the same k-point, on the structures that VASP relaxed: the perfect cell's and the defect's at charges of +1, 0 and −1, and also as the trapped hole distorts it. The elements' energies are our DFT code's too, as the chemical potentials are. The structures, the spins, the orbitals that decide which states count and the relaxation that follows a capture are VASP's. So are r²SCAN's own gap and band edges above, and the energy by which the perfect crystal traps a carrier, which therefore compares only roughly with the energies here.", "The level (+1/0) isn't settled, since if the localised hole comes out too deep, it comes out too near the valence band. At the level (0/−1) the hole is localised on and around one O (one with 1 Bi and 2 Sr neighbours). Its energy is taken from the orbital that it empties, in the distorted cell with that orbital filled, since r²SCAN would spread it out, and moves with the valence-band top from r²SCAN to HSE06.", "At a charge of −1, it has 2 Bi at 2.20 to 3.74 Å, 2 Sr at 2.63 to 2.69 Å, 4 O at 3.01 to 3.93 Å and 2 Br at 3.29 to 3.84 Å, where Br had 4 Sr at 3.38 to 3.51 Å, 4 Bi at 3.61 to 3.65 Å, 8 O at 3.80 to 3.84 Å and 4 Br at 4.06 Å (of which 2 Sr are now 3.88 to 4.81 Å away, 2 Bi are now 4.42 Å away, 4 O are now 4.07 to 4.82 Å away and 2 Br are now 4.64 to 5.21 Å away), and lies 1.3 Å off the site. At a charge of +1, it has 1 Bi at 1.99 Å, 1 Sr at 2.51 Å, 4 O at 3.11 to 4.02 Å and 2 Br at 3.27 Å, where Br had 4 Sr at 3.38 to 3.51 Å, 4 Bi at 3.61 to 3.65 Å, 8 O at 3.80 to 3.84 Å and 4 Br at 4.06 Å (of which 3 Sr are now 3.70 to 5.50 Å away, 3 Bi are now 4.42 to 5.11 Å away, 4 O are now 4.57 to 5.19 Å away and 2 Br are now 5.58 Å away), and lies 2.0 Å off the site. At a charge of 0 the defect has the localised hole. 40% of its orbital is on one O, with 23% on one Bi and 23% in all on two more O nearby. The first O's bond to Bi, of 2.20 Å, lengthens by 2.43 Å, and its 2 bonds to Sr, of 2.63 to 2.69 Å, lengthen by between 0.86 and 2.28 Å. The O moves 2.71 Å relative to those neighbours. Of the atoms that hold it, one Bi and one O close from 4.43 to 2.16 Å.", "At a charge of 0 the defect can capture an electron from the conduction-band bottom, which frees 2.38 eV. The atoms then move, and give 0.86 eV to phonons, so the emission peaks at 1.52 eV. Of that relaxation, 0.30 eV is the correction for the cell's size, mostly for the ions' polarisation beyond it. The motion and its forces are only those within the cell. By the forces that set off that motion, the phonons' mean energy is 47 meV, and so the Huang–Rhys factor is 18. That makes the band 0.47 eV wide at half its height in the cold, and 0.56 eV at 300 K. The two states' parabolas cross 0.67 eV up, which is the classical barrier to capture without light. Any error in HSE06's gap passes into these energies. The atoms' path between the two charges isn't known, so the phonons' energy, the Huang–Rhys factor and the barrier can't be trusted. The electron is taken from its band's edge, though by this method it first traps itself in this crystal, by 0.17 eV, which would lower the zero-phonon line by as much. In our tests in GaN, this method's emission peaks were 0.15 to 0.9 eV too low.", "By this method a hole also traps itself in the perfect crystal, by perhaps 0.29 eV, so no more than the rest of its depth binds it to the defect.", "Br₂ and O₂ are taken as no richer than at 1000 K and 1 bar, and all else is at 0 K. With the Fermi level less than 0.73 eV below the conduction-band bottom its energy is below zero, so it would form until it had pushed the Fermi level back.", "At a charge of +1 it has moved so far that it is really an interstitial beside a vacancy. Only the nearest neighbours are listed, so longer bonds may be left out. In such a compound of Bi, HSE06's gap may be too wide as well as too narrow, and the levels' depths err with it. The edges' error also passes into the formation energies of charged states, and of those with a shallow or localised carrier.", "With two or more holes, this defect may have a lower structure than the search found, since the atoms around it can then bond or move in more ways than were tried. So the values that this is likeliest to change aren't given, and the others are for the structures that were found.", "The remaining notes are on the crystal's structure and ground state.", "Without spin–orbit coupling, a wide gap in r²SCAN of an oxide of Bi is typically within about 10% of the measured edge of absorption."]}, "run_times": {"this_property": ["Our DFT code, r²SCAN single point, 6 runs: from 7 s (10 atoms, 48 k-points) to 97 s (60 atoms, 1 k-point, spin-polarised) on 4 vCPUs, summing to 5.1 min.", "Our DFT code, HSE06 single point with band energies (10 atoms, 36 k-points, bands at 2 k-points): 43 s on 16 vCPUs (Intel Xeon).", "Our DFT code, r²SCAN single point with band energies (10 atoms, 90 k-points, bands at 4 k-points): 9 s on 4 vCPUs (Intel Xeon).", "Our DFT code, r²SCAN DFPT Γ-point phonons, permittivity and Born charges with their ground state (10 atoms, 48 k-points, further k-points of its own for the field's response): 22 s on 16 vCPUs (AMD EPYC).", "pydefect, finite-size charge corrections, 17 runs: 2 to 4 s each on 4 vCPUs, summing to 41 s.", "Our DFT code, r²SCAN single point with band energies (10 atoms, 90 k-points, bands at 16 k-points): 11 s on 4 vCPUs (Intel Xeon).", "Its runs, timed or not, include those on the perfect crystal, and any on an element, but not those behind its hull of competing phases."]}}